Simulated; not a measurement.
{"material": "Cd(0001) on W-ended W₂B(001) (CuAl₂ structure)", "family": "metal films on borides", "design": {"metal": "Cd(0001)", "substrate": "W2B(001):W"}, "interface": "Cd(0001) on W-ended W₂B(001) (CuAl₂ structure)", "metal_structure": "hcp", "model": "A clean film on a clean face, at 0 K. It is strained to a common cell with at least six of its atoms to a layer, and never to a smaller one or a multiple of that, even where the two lattices match, so it usually meets the face at many different sites. The work of adhesion is the work to part them, or twice the metal's surface energy if that is less. The contact angle follows from it by the Young–Dupré equation.", "method": "r²SCAN+rVV10 with PAW at 450 eV, in the DFT code. The learned potential PET-MAD searched for the face's reconstruction and the film's placing, and DFT relaxed the lowest that it found, with the ceramic's lower half held and the film's outer layers rigid. There is no dipole correction. The metal's surface energy is for the film's own strain, by r²SCAN+rVV10, with its own PAW datasets and a smooth cutoff centred on 390 eV. The crystal was strained in the plane as the film is, and its planes' spacing was relaxed. A slab of eight such planes, with one cell in the plane and so no room to reconstruct, was relaxed along its normal, and counted from that crystal. Left free, its planes had moved sideways by under 0.5 Å. With no strain that method gives 0.46 J/m², against 0.46 at 450 eV in the DFT code. Each material's crystal, the ceramic's surface energy and an insulator's band edges were calculated once beforehand, and aren't among this design's timed runs. The crystals and edges are from the DFT code, and a surface energy whose method isn't given above is from the DFT code.", "check_against_measurements": {"summary": "The work of adhesion was compared with published wetting, mostly read at second hand (Samsonov 1973, Passerone 2006 and 2007, and others). Nearly all is of liquid drops, whose works were divided by 0.78, the median ratio of the liquids' measured tensions to the calculated surface energies. On 18 pairs, changes were 1.21 J/m² off, against 1.36 for predicting none. All 18 were calculated to wet fully, though 13 were measured at over 90°, perhaps on oxidised faces. Each value is then twice the metal's surface energy, whatever the substrate. With one disputed pair, Cu on TiB₂, the method is no better than predicting no change. The height is unchecked. Those pairs are all on TiB₂, ZrB₂ and HfB₂, so the other borides are unchecked, as are films of Sb, Bi and compounds.", "properties": {"work of adhesion": {"bar": "missed, with an error in a change of 1.21 J/m² where at most 0.45 was allowed, and 55% of signs right where 80% were needed", "least_change_taken_as_resolved": "1.3 J/m²"}}}, "warnings": ["This face's ending names its highest atoms, or an ionic crystal's highest cation, which needn't make up its whole outer plane."], "caution": "Some of these results are doubtful; see the notes after them.", "work_of_adhesion_J_per_m2": 1.03, "work_to_part_J_per_m2": 2.77, "work_to_part_before_sides_relax_J_per_m2": 3.03, "work_to_part_by_PET_MAD_J_per_m2": 2.42, "given_back_as_sides_relax_J_per_m2": {"film": 0.13, "ceramic": 0.13}, "contact_angle_degrees": 0, "metal_surface_energy_J_per_m2": 0.51, "ceramic_surface_energy_mean_of_both_faces_J_per_m2": 3.58, "first_layer_above_highest_ceramic_atom_angstrom": 2.37, "first_layer_to_nearest_ceramic_atom": {"Cd–W": {"least_angstrom": 2.83, "mean_angstrom": 2.88, "film_atoms": 15, "film_atoms_near_the_least": 15, "near_means_within_angstrom": 0.35}, "Cd–B": {"least_angstrom": 3.47, "mean_angstrom": 3.87, "film_atoms": 15, "film_atoms_near_the_least": 9, "near_means_within_angstrom": 0.35}}, "in_the_top_angstrom_of_a_cell_of_the_bare_face": "4 W and 1 B", "area_angstrom2": 123.2, "film_principal_strains": [0.0577, 0.0177], "angle_as_laid_between_film_shortest_in_plane_bond_and_face_shortest_repeat_degrees": 14.0, "k_mesh": [3, 3, 1], "crystals": ["W₂B is indexed in I4/mcm, with a = 5.551 Å, c = 4.748 Å, as DFT relaxed it. It started from the Crystallography Open Database's entry 1511333, which PET-MAD relaxed first."], "structure_relaxed_by_PET_MAD": {"cell_angstrom": [[11.102, 0.0, 0.0], [0.0, 11.102, 0.0], [0.0, 0.0, 29.197]], "elements": ["W", "W", "W", "W", "W", "W", "W", "W", "W", "W", "W", "W", "W", "W", "W", "W", "B", "B", "B", "B", "B", "B", "B", "B", "W", "W", "W", "W", "W", "W", "W", "W", "W", "W", "W", "W", "W", "W", "W", "W", "B", "B", "B", "B", "B", "B", "B", "B", "W", "W", "W", "W", "W", "W", "W", "W", "W", "W", "W", "W", "W", "W", "W", "W", "B", "B", "B", "B", "B", "B", "B", "B", "W", "W", "W", "W", "W", "W", "W", "W", "W", "W", "W", "W", "W", "W", "W", "W", "B", "B", "B", "B", "B", "B", "B", "B", "Cd", "Cd", "Cd", "Cd", "Cd", "Cd", "Cd", "Cd", "Cd", "Cd", "Cd", "Cd", "Cd", "Cd", "Cd", "Cd", "Cd", "Cd", "Cd", "Cd", "Cd", "Cd", "Cd", "Cd", "Cd", "Cd", "Cd", "Cd", "Cd", "Cd", "Cd", "Cd", "Cd", "Cd", "Cd", "Cd", "Cd", "Cd", "Cd", "Cd", "Cd", "Cd", "Cd", "Cd", "Cd", "Cd", "Cd", "Cd", "Cd", "Cd", "Cd", "Cd", "Cd", "Cd", "Cd", "Cd", "Cd", "Cd", "Cd", "Cd"], "positions_angstrom": [[4.573, 9.191, 13.353], [4.375, 3.665, 13.374], [10.095, 9.457, 13.35], [10.098, 3.797, 13.314], [0.889, 7.402, 13.276], [1.111, 1.796, 13.321], [6.553, 7.333, 13.376], [6.509, 1.907, 13.286], [1.928, 9.947, 13.343], [1.744, 4.467, 13.315], [7.386, 10.248, 13.339], [7.353, 4.551, 13.355], [3.575, 6.611, 13.346], [3.765, 0.955, 13.302], [9.326, 6.514, 13.346], [9.44, 1.073, 13.361], [2.774, 8.3, 12.009], [2.772, 2.748, 12.013], [8.329, 8.354, 12.364], [8.331, 2.787, 12.127], [0.08, 11.115, 12.226], [-0.01, 5.558, 12.119], [5.56, 11.084, 12.259], [5.473, 5.528, 12.458], [1.812, 6.466, 10.964], [1.852, 0.897, 10.966], [7.362, 6.51, 11.016], [7.391, 0.951, 10.995], [3.766, 10.15, 10.987], [3.74, 4.634, 11.002], [9.264, 10.165, 10.994], [9.244, 4.63, 10.973], [4.635, 7.346, 11.009], [4.643, 1.814, 10.969], [10.117, 7.411, 10.988], [10.171, 1.834, 10.976], [0.929, 9.264, 10.971], [0.916, 3.709, 10.952], [6.513, 9.273, 11.024], [6.459, 3.766, 11.004], [-0.008, -0.001, 9.764], [-0.022, 5.56, 9.797], [5.574, -0.009, 9.774], [5.559, 5.557, 9.739], [2.787, 8.314, 9.873], [2.785, 2.772, 9.861], [8.313, 8.33, 9.768], [8.314, 2.783, 9.83], [4.608, 9.269, 8.586], [4.608, 3.718, 8.586], [10.159, 9.269, 8.586], [10.159, 3.718, 8.586], [0.943, 7.384, 8.586], [0.943, 1.833, 8.586], [6.494, 7.384, 8.586], [6.494, 1.833, 8.586], [1.833, 10.159, 8.586], [1.833, 4.608, 8.586], [7.384, 10.159, 8.586], [7.384, 4.608, 8.586], [3.718, 6.494, 8.586], [3.718, 0.943, 8.586], [9.269, 6.494, 8.586], [9.269, 0.943, 8.586], [2.775, 8.326, 7.439], [2.775, 2.775, 7.439], [8.326, 8.326, 7.439], [8.326, 2.775, 7.439], [0.0, 0.0, 7.448], [0.0, 5.551, 7.448], [5.551, 0.0, 7.448], [5.551, 5.551, 7.448], [1.818, 6.512, 6.24], [1.818, 0.961, 6.24], [7.369, 6.512, 6.24], [7.369, 0.961, 6.24], [3.733, 10.14, 6.24], [3.733, 4.589, 6.24], [9.284, 10.14, 6.24], [9.284, 4.589, 6.24], [4.59, 7.369, 6.24], [4.59, 1.819, 6.24], [10.14, 7.369, 6.24], [10.14, 1.819, 6.24], [0.961, 9.283, 6.24], [0.961, 3.732, 6.24], [6.512, 9.283, 6.24], [6.512, 3.732, 6.24], [0.0, 11.101, 5.51], [0.0, 5.55, 5.51], [5.551, 11.101, 5.51], [5.551, 5.55, 5.51], [2.776, 8.326, 5.5], [2.776, 2.775, 5.5], [8.326, 8.326, 5.5], [8.326, 2.775, 5.5], [8.341, 2.78, 15.564], [11.116, 5.517, 15.551], [10.087, 8.118, 15.85], [8.841, 10.87, 15.868], [14.106, 5.056, 15.832], [13.199, 7.974, 15.764], [11.634, 10.905, 15.627], [11.154, 2.67, 15.836], [16.853, 3.821, 15.858], [16.003, 7.068, 15.862], [14.554, 10.452, 15.824], [14.062, 2.263, 15.713], [18.92, 6.077, 15.839], [17.864, 9.015, 15.842], [17.016, 11.81, 15.747], [9.578, 1.873, 18.283], [12.014, 4.277, 18.254], [11.296, 7.15, 18.325], [10.42, 10.075, 18.322], [14.91, 3.481, 18.34], [14.236, 6.502, 18.383], [13.356, 9.461, 18.342], [12.553, 12.398, 18.238], [17.822, 2.591, 18.327], [17.206, 5.595, 18.348], [16.337, 8.645, 18.376], [15.519, 11.642, 18.335], [9.084, 4.814, 18.198], [8.288, 7.794, 18.338], [18.471, 10.748, 18.388], [8.488, 3.162, 20.912], [10.709, 5.382, 20.912], [9.968, 8.342, 20.912], [9.228, 11.303, 20.912], [13.669, 4.642, 20.912], [12.929, 7.602, 20.912], [12.189, 10.563, 20.912], [11.449, 2.421, 20.912], [16.63, 3.902, 20.912], [15.889, 6.862, 20.912], [15.149, 9.822, 20.912], [14.409, 1.681, 20.912], [18.85, 6.122, 20.912], [18.11, 9.082, 20.912], [17.37, 12.043, 20.912], [9.722, 1.928, 23.697], [11.942, 4.148, 23.697], [11.202, 7.109, 23.697], [10.462, 10.069, 23.697], [14.902, 3.408, 23.697], [14.162, 6.369, 23.697], [13.422, 9.329, 23.697], [12.682, 12.29, 23.697], [17.863, 2.668, 23.697], [17.123, 5.629, 23.697], [16.383, 8.589, 23.697], [15.643, 11.549, 23.697], [8.982, 4.888, 23.697], [8.242, 7.849, 23.697], [18.603, 10.809, 23.697]]}, "structure_relaxed_by_DFT": {"cell_angstrom": [[11.102, 0.0, 0.0], [0.0, 11.102, 0.0], [0.0, 0.0, 29.197]], "elements": ["W", "W", "W", "W", "W", "W", "W", "W", "W", "W", "W", "W", "W", "W", "W", "W", "B", "B", "B", "B", "B", "B", "B", "B", "W", "W", "W", "W", "W", "W", "W", "W", "W", "W", "W", "W", "W", "W", "W", "W", "B", "B", "B", "B", "B", "B", "B", "B", "W", "W", "W", "W", "W", "W", "W", "W", "W", "W", "W", "W", "W", "W", "W", "W", "B", "B", "B", "B", "B", "B", "B", "B", "W", "W", "W", "W", "W", "W", "W", "W", "W", "W", "W", "W", "W", "W", "W", "W", "B", "B", "B", "B", "B", "B", "B", "B", "Cd", "Cd", "Cd", "Cd", "Cd", "Cd", "Cd", "Cd", "Cd", "Cd", "Cd", "Cd", "Cd", "Cd", "Cd", "Cd", "Cd", "Cd", "Cd", "Cd", "Cd", "Cd", "Cd", "Cd", "Cd", "Cd", "Cd", "Cd", "Cd", "Cd", "Cd", "Cd", "Cd", "Cd", "Cd", "Cd", "Cd", "Cd", "Cd", "Cd", "Cd", "Cd", "Cd", "Cd", "Cd", "Cd", "Cd", "Cd", "Cd", "Cd", "Cd", "Cd", "Cd", "Cd", "Cd", "Cd", "Cd", "Cd", "Cd", "Cd"], "positions_angstrom": [[4.666, 9.184, 13.256], [4.323, 3.617, 13.385], [10.2, 9.523, 13.369], [10.17, 3.743, 13.266], [0.811, 7.375, 13.233], [1.218, 1.757, 13.348], [6.542, 7.315, 13.334], [6.507, 1.943, 13.222], [1.978, 9.826, 13.368], [1.743, 4.536, 13.234], [7.289, 10.362, 13.355], [7.354, 4.514, 13.323], [3.51, 6.678, 13.355], [3.794, 0.891, 13.263], [9.339, 6.512, 13.323], [9.374, 1.075, 13.296], [2.78, 8.283, 11.95], [2.775, 2.733, 12.013], [8.342, 8.421, 12.446], [8.35, 2.799, 12.084], [0.105, 11.151, 12.231], [-0.038, 5.541, 12.062], [5.57, 11.106, 12.11], [5.446, 5.504, 12.47], [1.792, 6.458, 10.94], [1.842, 0.894, 10.963], [7.363, 6.519, 11.008], [7.408, 0.969, 10.952], [3.769, 10.141, 10.951], [3.741, 4.621, 10.994], [9.278, 10.155, 11.009], [9.244, 4.622, 10.957], [4.632, 7.317, 10.999], [4.64, 1.811, 10.95], [10.107, 7.428, 10.983], [10.178, 1.828, 10.952], [0.949, 9.286, 10.971], [0.926, 3.702, 10.929], [6.536, 9.26, 11.01], [6.459, 3.77, 10.979], [-0.01, -0.008, 9.772], [-0.032, 5.565, 9.808], [5.581, -0.017, 9.801], [5.558, 5.556, 9.749], [2.79, 8.306, 9.864], [2.788, 2.772, 9.842], [8.318, 8.333, 9.769], [8.316, 2.794, 9.814], [4.608, 9.269, 8.586], [4.608, 3.718, 8.586], [10.159, 9.269, 8.586], [10.159, 3.718, 8.586], [0.943, 7.384, 8.586], [0.943, 1.833, 8.586], [6.494, 7.384, 8.586], [6.494, 1.833, 8.586], [1.833, 10.159, 8.586], [1.833, 4.608, 8.586], [7.384, 10.159, 8.586], [7.384, 4.608, 8.586], [3.718, 6.494, 8.586], [3.718, 0.943, 8.586], [9.269, 6.494, 8.586], [9.269, 0.943, 8.586], [2.775, 8.326, 7.439], [2.775, 2.775, 7.439], [8.326, 8.326, 7.439], [8.326, 2.775, 7.439], [0.0, 0.0, 7.448], [0.0, 5.551, 7.448], [5.551, 0.0, 7.448], [5.551, 5.551, 7.448], [1.818, 6.512, 6.24], [1.818, 0.961, 6.24], [7.369, 6.512, 6.24], [7.369, 0.961, 6.24], [3.733, 10.14, 6.24], [3.733, 4.589, 6.24], [9.284, 10.14, 6.24], [9.284, 4.589, 6.24], [4.59, 7.369, 6.24], [4.59, 1.819, 6.24], [10.14, 7.369, 6.24], [10.14, 1.819, 6.24], [0.961, 9.283, 6.24], [0.961, 3.732, 6.24], [6.512, 9.283, 6.24], [6.512, 3.732, 6.24], [0.0, 11.101, 5.51], [0.0, 5.55, 5.51], [5.551, 11.101, 5.51], [5.551, 5.55, 5.51], [2.776, 8.326, 5.5], [2.776, 2.775, 5.5], [8.326, 8.326, 5.5], [8.326, 2.775, 5.5], [8.37, 2.812, 15.551], [11.082, 5.473, 15.541], [9.965, 8.088, 15.817], [8.935, 10.899, 15.826], [14.068, 4.949, 15.796], [13.09, 7.882, 15.77], [11.776, 10.854, 15.672], [11.186, 2.611, 15.827], [16.859, 3.887, 15.824], [15.98, 7.043, 15.83], [14.759, 10.221, 15.794], [14.149, 2.092, 15.75], [18.874, 6.076, 15.783], [17.93, 8.994, 15.817], [17.078, 11.858, 15.733], [9.592, 1.853, 18.222], [12.006, 4.252, 18.195], [11.248, 7.113, 18.256], [10.402, 10.035, 18.262], [14.923, 3.487, 18.279], [14.202, 6.497, 18.309], [13.336, 9.446, 18.277], [12.564, 12.379, 18.228], [17.844, 2.612, 18.262], [17.161, 5.631, 18.287], [16.307, 8.669, 18.311], [15.527, 11.645, 18.262], [9.047, 4.813, 18.146], [8.231, 7.806, 18.283], [18.473, 10.764, 18.316], [8.46, 3.185, 20.803], [10.68, 5.405, 20.803], [9.94, 8.366, 20.803], [9.2, 11.326, 20.803], [13.641, 4.665, 20.803], [12.9, 7.626, 20.803], [12.16, 10.586, 20.803], [11.42, 2.445, 20.803], [16.601, 3.925, 20.803], [15.861, 6.885, 20.803], [15.121, 9.846, 20.803], [14.381, 1.705, 20.803], [18.821, 6.145, 20.803], [18.081, 9.106, 20.803], [17.341, 12.066, 20.803], [9.693, 1.951, 23.588], [11.914, 4.172, 23.588], [11.174, 7.132, 23.588], [10.434, 10.092, 23.588], [14.874, 3.432, 23.588], [14.134, 6.392, 23.588], [13.394, 9.352, 23.588], [12.654, 12.313, 23.588], [17.835, 2.691, 23.588], [17.094, 5.652, 23.588], [16.354, 8.612, 23.588], [15.614, 11.573, 23.588], [8.953, 4.912, 23.588], [8.213, 7.872, 23.588], [18.575, 10.833, 23.588]]}, "work_of_adhesion_is_capped": "The calculated work to part is larger than the metal's own work of cohesion, so the work of adhesion is the latter. The work to part is the interface's, and a margin of under about 0.1 J/m² doesn't settle which would break first.", "notes_on_the_results": {"warnings": ["To fit the cell, the film's area is enlarged by over 5%. The metal's surface energy is that strained film's. The comparison with measurements used unstrained ones, so it doesn't test this one.", "The work to part, the contact angle and any cap on the work of adhesion are the strained film's too. A thick film or a drop would shed the strain, and its values would need a less strained cell."]}, "run_times": ["search of a film's placings with PET-MAD (156 atoms): 100 s on 16 vCPUs (AMD EPYC).", "r²SCAN+rVV10 relaxation of a slab, 5 runs (60 to 156 atoms): 142 to 2,055 s each on 16 vCPUs (AMD EPYC, Intel Xeon).", "r²SCAN+rVV10 relaxation of a metal's crystal and slab, 4 runs (2 to 8 atoms): 20 to 51 s each on 16 vCPUs (AMD EPYC, Intel Xeon)."]}